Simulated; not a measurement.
{"formula": "FeH2Br5", "space_group": "P2_1/m", "property": "refractive index and optical absorption", "method": {"name": "r²SCAN+U+rVV10 by independent particles, moved to HSE06's gap, without excitons, local fields, phonons or spin–orbit coupling", "program": "dft", "known_error": "We have no test on magnets, and in our tests on 54 other crystals with direct gaps over 1.2 eV, it missed the refractive index measured below the gap by 3% on average."}, "notes": ["In a magnet one shift for all transitions is crude, and those within an ion's own shell, which colour many such crystals, are missing. Local fields would lower the index and the absorption most for light polarised perpendicular to its chains.", "The onsets share the error of HSE06's gap. In our tests on 44 magnetic insulators of 3d metals, HSE06 missed the measured gap, mostly an edge of absorption, by 0.7 eV on average, and was usually too wide.", "The remaining notes are on the crystal's structure and ground state.", "In our tests on five chlorides and bromides, the gap in r²SCAN with a U was up to 1.5 eV too narrow.", "r²SCAN+U+rVV10 can choose the wrong magnetic order, or give one to a crystal that really has none."], "caution": "The crystal's structure or ground state is in some doubt; see the notes after the results.", "structure": {"cell": {"a": 3.895, "b": 14.394, "c": 8.562, "beta": 103.79}, "sites": [["Fe", "2e", -0.1001, 0.25, 0.2816], ["H", "4f", 0.6014, 0.5904, 0.276], ["Br", "2e", 0.3068, 0.25, 0.1028], ["Br", "4f", 0.2809, 0.5757, 0.1562], ["Br", "4f", -0.0324, 0.1168, 0.4315]], "relaxed_in": "r²SCAN+U+rVV10 (U = 2.5 eV on Fe)", "starting_structure": "a calculated one from the Alexandria database"}, "values": {"refractive_index_at_long_wavelengths": 1.84, "electronic_permittivity": 3.39, "refractive_index_at_589_nm": 1.98, "refractive_index_at_589_nm_by_polarisation": {"at 14° from a": 1.89, "at 28° from c": 1.96, "along b": 2.08}, "birefringence_at_long_wavelengths": 0.118, "birefringence_at_589_nm": 0.195, "abbe_number": null, "onset_of_direct_absorption_at_1_per_μm_eV": 2.62, "onset_above_band_gap_eV": 0.07, "onset_of_direct_absorption_at_10_per_μm_eV": 2.9, "direct_absorption_at_589_nm_per_μm": 0, "efficiency_of_an_ideal_solar_cell_0.5_μm_thick_by_direct_absorption_percent": 10.0}, "ground_state": {"method": "r²SCAN+U+rVV10", "program": "dft", "energy_above_hull_meV_per_atom": 71, "magnetic_order": "antiferromagnetic"}, "notes_on_the_results": {"notes": ["Every transition is moved up by 0.74 eV, which makes the least direct gap 2.56 eV, as in HSE06. That is also its band gap.", "The transition across r²SCAN+U+rVV10's least direct gap is forbidden or nearly so: its Kane energy 2|p|²/m is under 0.01 eV. No transition at that point up to 3.0 eV higher has a mean Kane energy of 1 eV.", "Some polarisation reaches 1 per μm at 2.58 eV, and at 2.70 eV all of them do, a spread of 0.11 eV. The first polarisation lies along b and the last at 38° from a, 90° apart. In between, the strongest absorption falls back to 1.7 per μm, at 2.65 eV.", "Up to 10 eV, the mean ε₂, smoothed by 0.1 eV, has peaks of 3.2 at 3.2 eV, 1.4 at 5.2 eV and 1.4 at 6.3 eV.", "The mean index rises by 0.2160 from 656 to 486 nm, for an Abbe number of 4.5, which doesn't count, since the crystal absorbs at or near those wavelengths.", "Sunlight (AM1.5G) offers 5.5 mA/cm² above the band gap of 2.56 eV, of which a film 500 nm thick on a mirror, with no reflection at its front, absorbs 4.8. With only the radiative loss of a perfect absorber with that gap, a film's efficiency would be 10.0%.", "The remaining notes are on the crystal's structure and ground state.", "The crystal's relaxation moved far from the starting structure."]}, "run_times": {"this_property": ["HSE06 single point with band energies (32 atoms, 6 k-points, bands at 8 k-points, spin-polarised): 56 s on 32 vCPUs (Intel Xeon).", "r²SCAN+U+rVV10 single point with independent-particle optics (32 atoms, 48 k-points, 24-point k-mesh for the optics, 290 bands, k·p interpolation between the k-points, spin-polarised): 2.1 min on 16 vCPUs (Intel Xeon).", "r²SCAN+U+rVV10 single point with independent-particle optics (32 atoms, 48 k-points, 1 k-point for the optics, 79 empty bands, spin-polarised): 98 s on 16 vCPUs (Intel Xeon).", "Together these used 90 vCPU-minutes."]}}